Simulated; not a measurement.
{"formula": "Ba4BiPO", "space_group": "I4mm", "property": "dielectric response", "method": {"name": "r²SCAN perturbation theory for the field, and r²SCAN+rVV10 finite displacements for the vibrations, at 0 K", "program": "dft", "known_error": "In our tests against measurements, in r²SCAN, electronic permittivities of main-group and closed-shell compounds were typically 4% too high (65 crystals), and static ones from 20 to 40 were 16% off (20, mostly measured at room temperature)."}, "notes": ["In our tests on crystals that have gaps under 1.5 eV and no Pb or Bi, the electronic permittivity was up to 40% off.", "The indices and the reflectance, at normal incidence, hold well below the gap and above the vibrations, and the polarisability is by Clausius and Mossotti's relation. A single permittivity is a mean over directions, and the single index and the reflectance follow from the mean electronic permittivity. The principal indices are listed lowest first, and the birefringence is their spread.", "Tensors have x along a and y in the plane of a and b, and a Born tensor is that of the atom at its site's listed position, with a row for each direction of the field. An element's sites are numbered in the structure's order.", "The listed frequencies are harmonic, at Γ and transverse, with each degenerate set given once. Stability away from Γ wasn't calculated.", "The static permittivity is for a cell that keeps its shape, so it leaves out any part from a piezoelectric strain.", "The remaining notes are on the crystal's structure and ground state.", "The ground state's two gaps alone don't show whether spin–orbit coupling has inverted the bands.", "Without spin–orbit coupling, the gap in r²SCAN+rVV10 of a compound of Pb, Bi or Po can be far wider than the real one, as it is in PbTe and Bi₂Te₃.", "With spin–orbit coupling a gap in r²SCAN+rVV10 is usually too narrow, unless the bands are inverted, so it needn't be nearer the real one than the gap without."], "caution": "Some of these results are doubtful; see the notes after them.", "values": {"static_permittivity": 32.8, "electronic_permittivity": 8.02, "ionic_permittivity": 24.8, "refractive_index": 2.83, "principal_refractive_indices": [2.774, 2.862, 2.862], "birefringence": 0.088, "reflectance_below_the_gap": 0.229, "electronic_polarisability_Å3_per_formula_unit": 40.5, "static_permittivity_tensor": [[41.2, 0, 0], [0, 41.2, 0], [0, 0, 16.1]], "electronic_permittivity_tensor": [[8.19, 0, 0], [0, 8.19, 0], [0, 0, 7.69]], "born_charges_e": [{"site": "Ba1", "mean": 2.7, "tensor": [[2.53, 0, 0], [0, 2.53, 0], [0, 0, 3.04]]}, {"site": "Ba2", "mean": 2.35, "tensor": [[2.44, 0, 0], [0, 2.44, 0], [0, 0, 2.19]]}, {"site": "Ba3", "mean": 2.61, "tensor": [[2.79, 0, 0], [0, 2.64, 0], [0, 0, 2.38]]}, {"site": "Bi", "mean": -3.32, "tensor": [[-3.46, 0, 0], [0, -3.46, 0], [0, 0, -3.04]]}, {"site": "P", "mean": -3.75, "tensor": [[-3.6, 0, 0], [0, -3.6, 0], [0, 0, -4.06]]}, {"site": "O", "mean": -3.19, "tensor": [[-3.35, 0, 0], [0, -3.35, 0], [0, 0, -2.89]]}], "infrared_active_frequencies_cm-1": [34, 52, 72, 79, 88, 99, 118, 127, 197, 242, 280], "permittivity_that_each_adds": [11.3, 0.36, 0.74, 0.51, 0.84, 6.11, 2.21, 0.02, 0.92, 1.31, 0.53], "other_optical_frequencies_cm-1": [53], "highest_polar_longitudinal_frequency_cm-1": 317}, "structure": {"cell": {"a": 5.148, "c": 18.263}, "sites": [["Ba", "2a", 0, 0, 0], ["Ba", "2a", 0, 0, 0.3603], ["Ba", "4b", 0, 0.5, 0.1601], ["Bi", "2a", 0, 0, 0.8055], ["P", "2a", 0, 0, 0.536], ["O", "2a", 0, 0, 0.1389]], "relaxed_in": "r²SCAN+rVV10", "starting_structure": "a calculated one from the Open Quantum Materials Database"}, "ground_state": {"method": "r²SCAN+rVV10", "program": "dft", "energy_above_hull_meV_per_atom": 2, "magnetic_order": "none"}, "notes_on_the_results": {"notes": ["The least direct gap is only 0.84 eV in r²SCAN+rVV10, whose gaps are usually too narrow, and spin–orbit coupling is left out, so the electronic permittivity and the figures that follow from it may be far off.", "Of the 24.8 that the ions add to the mean permittivity, 11.3 comes from the vibration at 34 cm⁻¹ (kinetic energy 82% Ba and 15% Bi), 6.11 from that at 99 cm⁻¹ (63% Ba and 30% P) and 2.21 from that at 118 cm⁻¹ (59% P and 40% Ba). The polar vibrations' mean frequency, weighted by what each adds and taken over inverse squares, is 48 cm⁻¹.", "The lowest optical vibration's kinetic energy is 82% Ba and 15% Bi, and the highest one's 94% O.", "Spin–orbit coupling may invert the bands, and these values, which leave it out, could then be far off."]}, "run_times": {"this_property": ["r²SCAN+rVV10 finite-difference Γ-point phonons with their ground state, 2 runs (7 atoms): 38 s (100 k-points) and 84 s (392 k-points) on 16 vCPUs (AMD EPYC).", "r²SCAN DFPT permittivity and Born charges with their ground state (7 atoms, 100 k-points, 600-point k-mesh for the density and further k-points of its own for the field's response): 57 s on 16 vCPUs (AMD EPYC).", "Together these used 48 vCPU-minutes."]}}